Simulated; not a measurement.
{"formula": "Ba2FeReO6", "space_group": "I4/mmm", "property": "orbital make-up of the electronic states", "method": {"name": "r²SCAN+U (U = 2.5 eV on Fe), with Löwdin's projections of the states", "program": "our DFT code", "known_error": "In our tests on eleven compounds of Cr to Ni, VASP's U, which acts on other orbitals than our DFT code's, gave the d states 1 to 9 points more of the valence edge, in one made the lowest empty state another band's, and moved the d states' centre up by up to 0.4 eV and the anion's p down by up to 0.6 in the five where those were compared, while another choice of orbitals often changes a share by 10 to 60% of itself."}, "notes": ["Our DFT code projects the states on free atoms' orbitals, made orthogonal by Löwdin's method, and our own script averages over energy, so counts and shares are approximate.", "A shell's centre is the mean energy of the middle 80% of its filled states, over all its element's atoms, and its marks are the means around their 10% and 90% points. Its count includes its share of the bonds, so a formally empty shell has one too.", "What a shell has below the lowest energy that is counted, as in the 2s bands of N, O and F, is left out, so its count can be short.", "Energies are from the Fermi level, and states are counted down to −12 eV, or −17 for Ba 5p. A shell may have gaps between its marks, so its centre is a mean and needn't be a level. Weight in a distant band can pull a mark far out, and the centre too.", "The U lowers the filled states of the shell that it acts on and raises the empty ones, so these figures depend on its size.", "Densities of states are of both spins, and are converged to about 5%, except beside narrow peaks and in dips. Those at the Fermi level are averaged over about 0.1 eV, so beside a steep edge they take in its tail.", "The rest of the states lies in shells that aren't named, such as most elements' outer s, or in no orbital, as between the atoms. Most metals' empty p shells aren't projected on, so their neighbours' counts and shares take in part of that weight.", "The empty d shell of Ba is projected on for the shares, and not for the counts.", "The d shell of Ba is wide enough to take in part of the neighbours' states, so its weight at the Fermi level can be too high.", "These states are calculated without spin–orbit coupling, which would split Ba 5p and Re 5d.", "The remaining notes are on the crystal's structure and ground state.", "A non-collinear magnetic order, of which none was calculated, may be lower.", "The magnetic orders were compared without spin–orbit coupling, which is strong on Re, and can change which is lowest.", "r²SCAN+U can choose the wrong magnetic order, or give one to a crystal that really has none.", "With a U, an order of the d orbitals can distort a crystal far more than it really does."], "caution": "The crystal's structure or ground state is in some doubt; see the notes after the results.", "values": {"filled_shells": {"Ba 5p": {"electrons_per_atom": 5.9, "centre_eV": -12.72, "lower_mark_eV": -13.1, "upper_mark_eV": -11.3}, "Fe 3d": {"electrons_per_atom": 6.1, "centre_eV": -4.43, "lower_mark_eV": -7.0, "upper_mark_eV": -1.2}, "Re 5d": {"electrons_per_atom": 4.0, "centre_eV": -6.14, "lower_mark_eV": -7.7, "upper_mark_eV": -1.0}, "O 2p": {"electrons_per_atom": 5.0, "centre_eV": -4.53, "lower_mark_eV": -7.2, "upper_mark_eV": -2.8}}, "states_at_the_fermi_level_per_eV_per_atom": 0.28, "mean_states_per_eV_per_atom_in_ranges_from_the_fermi_level": {"−1.5 to 0 eV": 0.13, "−0.3 to 0 eV": 0.2, "0 to 0.3 eV": 0.26, "0 to 1.5 eV": 0.33}, "shares_at_the_fermi_level_percent": {"Re 5d": 53, "O 2p": 37, "Ba 5d": 4, "Fe 3d": 2, "the rest": 4}, "states_at_the_fermi_level_per_eV_per_atom_of_its_element": {"Ba 5d": 0.061, "Fe 3d": 0.065, "Re 5d": 1.48, "O 2p": 0.17}}, "structure": {"cell": {"a": 5.789, "c": 8}, "sites": [["Ba", "4d", 0, 0.5, 0.25], ["Fe", "2a", 0, 0, 0], ["Re", "2b", 0, 0, 0.5], ["O", "4e", 0, 0, 0.2563], ["O", "8h", 0.2664, 0.2664, 0]], "relaxed_in": "r²SCAN+U (U = 2.5 eV on Fe)", "starting_structure": "a calculated one from the Materials Project"}, "ground_state": {"method": "r²SCAN+U", "program": "our DFT code", "energy_above_hull_meV_per_atom": 0, "magnetic_order": "ferrimagnetic"}, "notes_on_the_results": {"notes": ["Within 1.5 eV of the Fermi level the density of states, per eV and atom and averaged over about 0.1 eV, is highest (0.60) at +0.90 eV. It stays above half of that from +0.28 to +1.13 eV. Within 1.5 eV of the Fermi level it is lowest (0.004) at the upper end of that range.", "The remaining notes are on the crystal's structure and ground state.", "The crystal's relaxation began in space group Fm-3m with 10 atoms in the primitive cell, and didn't keep that symmetry.", "The electrons with a U may settle in several states, and this is the lowest that a search found in this cell.", "The crystal comes out as a metal with its U, which suits insulators: a U favours moments, and an order of charges or orbitals that would open a gap can be missed.", "Spin–orbit coupling takes the ground state's density of states at the Fermi level from 0.28 to 0.20 per eV per atom."]}, "run_times": {"this_property": ["Our DFT code, r²SCAN+U single point with density of states, 2 runs (10 atoms, 9×9×9 k-mesh, 16×16×16 k-mesh for the density of states, spin-polarised): 41 to 43 s each on 16 vCPUs (AMD EPYC).", "Of these, the runs added for the analysis of the shells (methods run: r²SCAN+U) used 11 vCPU-minutes.", "Of these, the runs added for the analysis of the Fermi level (methods run: r²SCAN+U) used 11 vCPU-minutes.", "A calculation may also rest on runs that weren't added for it."]}}